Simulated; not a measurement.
{"formula": "Ti6CoSn2", "space_group": "P-62m", "property": "a calculation that gave no result", "of": {"calculation": "magnetocrystalline anisotropy", "settings": {"functional": "r2SCAN", "self-consistent": false}}, "method": {"name": "magnetocrystalline anisotropy, for the crystal as relaxed in r²SCAN", "program": "dft"}, "notes": ["The remaining notes are on the crystal's structure and ground state.", "r²SCAN puts the magnetic metals Cr, Fe and Co too low in energy beside many of their compounds, so one that has been made can seem unstable, most of all where that element is among its competing phases.", "r²SCAN can give a metal moments that are too large, or that the real one lacks, and can choose the wrong order."], "structure": {"cell": {"a": 7.526, "c": 3.211}, "sites": [["Ti", "3f", 0.3809, 0, 0], ["Ti", "3g", 0.7609, 0, 0.5], ["Co", "1a", 0, 0, 0], ["Sn", "2d", "1/3", "2/3", 0.5]], "relaxed_in": "r²SCAN", "starting_structure": "a calculated one from the Open Quantum Materials Database"}, "ground_state": {"method": "r²SCAN", "program": "dft", "energy_above_hull_meV_per_atom": 36, "magnetic_order": "antiferromagnetic"}, "notes_on_the_results": {"notes": ["The anisotropy is not settled, since the spins' response to spin–orbit coupling could not be solved."]}, "run_times": {"this_calculation": ["r²SCAN single point with force-theorem magnetic anisotropy, stopped by an error (18 atoms, 135 k-points, spin-polarised): 2.3 min on 16 vCPUs (AMD EPYC)."]}}